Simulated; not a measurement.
{"formula": "MgCdSnF6", "space_group": "P312", "property": "Mössbauer parameters", "of": {"nucleus": "119Sn"}, "method": {"name": "r²SCAN", "program": "dft", "known_error": "In our tests its isomer shifts missed 27 measured ones by 0.12 mm/s on average, and its splittings were typically a quarter off, and too large for tin(II)."}, "notes": ["The parameters are for atoms at rest. Velocities are for the γ ray of 23.87 keV. The splitting has the sign of eQVzz, for the excited level's tabulated quadrupole moment Q of −132 mb (Stone, IAEA, INDC(NDS)-0833, 2021).", "The isomer shift is against CaSnO₃ or SnO₂, from the density at the nucleus by a straight line that is fitted to the measured shifts of 27 sites. How well it ranks similar crystals hasn't been tested.", "Spin–orbit coupling is left out, which can move the gradients at and beside Sn. In our tests it moved some heavy elements' by next to nothing, and Bi's in Bi₂Se₃ by over half.", "The remaining notes are on the crystal's structure and ground state.", "The gap of a halide in r²SCAN is typically 25 to 35% too narrow, by our tests."], "structure": {"cell": {"a": 5.576, "c": 4.958}, "sites": [["Mg", "1a", 0, 0, 0], ["Cd", "1c", "1/3", "2/3", 0], ["Sn", "1f", "2/3", "1/3", 0.5], ["F", "6l", 0.0061, 0.3023, 0.7779]], "relaxed_in": "r²SCAN", "starting_structure": "a calculated one from the Alexandria database"}, "values": {"sites": {"Sn": {"isomer_shift_mm_per_s": 4.57, "quadrupole_splitting_mm_per_s": 0.02, "Vzz_1e21_V_per_m2": -0.24, "asymmetry": 0, "Vzz_axis": "along c"}}}, "ground_state": {"method": "r²SCAN", "program": "dft", "energy_above_hull_meV_per_atom": 91, "magnetic_order": "none"}, "notes_on_the_results": {"notes": ["By Löwdin's projections, Sn's valence shell holds 1.95 s and 0.87 p electrons, of which the p orbital along the axis of Vzz holds 0.30 electrons, and the two across it 0.29 each on average. These counts move charge from anions to cations, so they compare only between sites with like neighbours, and to about 0.03 electron. In our tests an imbalance of under 0.2 electron followed the gradient poorly. In a few test crystals an s electron was worth about +3.6 mm/s of shift, and a p electron −0.4."]}, "run_times": {"this_property": ["r²SCAN single point with electric field gradients (9 atoms, 324 k-points): 17 s on 4 vCPUs (Intel Xeon).", "r²SCAN single point (9 atoms, 324 k-points): 19 s on 4 vCPUs (Intel Xeon).", "Together these used 2.4 vCPU-minutes."]}}